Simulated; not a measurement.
{"formula": "AgPbBr4", "space_group": "P2_1/c", "property": "Bader charges", "method": {"name": "r²SCAN+rVV10, with Bader's analysis of the density", "program": "our DFT code", "known_error": "In our tests on over 100 crystals, our DFT code's and VASP's mean charges of an element differed by 0.01 e in the median, and by about 0.3 e at most, in perchlorates, where our DFT code's match a calculation with all the electrons."}, "notes": ["Sites are numbered by element in the order of the structure's list, and are given only where an element's atoms differ by 0.05 e or more.", "A Bader charge is not an oxidation state: in a salt it's usually smaller, and in an alloy it also counts how the atoms share the space.", "Our own script averages the atoms' charges, and gives any maximum of the density on a bond between two like atoms of a non-metal or metalloid to those atoms.", "Electrons between the atoms, as in an electride, count as an atom's unless the density has a maximum there.", "The values leave out spin–orbit coupling."], "caution": "The crystal's structure or ground state is in some doubt; see the notes after the results.", "structure": {"cell": {"a": 7.86, "b": 6.932, "c": 7.536, "beta": 113.74}, "sites": [["Ag", "2a", 0, 0, 0], ["Pb", "2d", 0.5, 0, 0.5], ["Br", "4e", 0.1179, 0.1786, 0.3374], ["Br", "4e", 0.3463, 0.6445, 0.5925]], "relaxed_in": "r²SCAN+rVV10", "starting_structure": "a calculated one from the Alexandria database"}, "values": {"mean_charges_e": {"Ag": 0.66, "Pb": 1.22, "Br": -0.47}, "charges_of_unlike_sites_e": {"Br1": -0.44, "Br2": -0.5}, "mean_basin_volumes_Å3": {"Ag": 17.9, "Pb": 25.0, "Br": 36.0}}, "ground_state": {"method": "r²SCAN+rVV10", "program": "our DFT code", "energy_above_hull_meV_per_atom": 66, "magnetic_order": "none"}, "notes_on_the_results": {"notes": ["The remaining notes are on the crystal's structure and ground state.", "The crystal's relaxation moved far from the starting structure.", "In our runs, under 1% of the halogen-rich crystals that began from a measured structure were metals without moments. So the real crystal may distort, split its valences or take moments, and have a gap, though HSE06 seldom opened one in such a metal's own structure."]}, "run_times": {"this_property": ["Our DFT code, r²SCAN+rVV10 single point with Bader charges (12 atoms, 240 k-points): 33 s on 16 vCPUs (Intel Xeon)."]}}